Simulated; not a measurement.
{"formula": "Sr2AuSb2", "space_group": "C2/m", "property": "band gap", "method": {"name": "HSE06, without phonons or spin–orbit coupling, but for the values that name the coupling", "program": "dft", "known_error": "In our tests HSE06 closed several narrow gaps, of up to 0.3 eV, and an optical one of 0.75 eV. A zero can also be false where the real crystal has a lower symmetry."}, "structure": {"cell": {"a": 12.096, "b": 4.643, "c": 11.86, "beta": 112.86}, "sites": [["Sr", "4i", 0.0754, 0, 0.3978], ["Sr", "4i", 0.3096, 0, 0.8471], ["Au", "4i", 0.4238, 0, 0.1874], ["Sb", "4i", 0.0651, 0, 0.9227], ["Sb", "4i", 0.3349, 0, 0.366]], "relaxed_in": "r²SCAN+rVV10", "starting_structure": "a calculated one from the Alexandria database"}, "values": {"band_gap_eV": 0.0, "band_gap_with_spin_orbit_eV": 0.0}, "ground_state": {"method": "r²SCAN+rVV10", "program": "dft", "energy_above_hull_meV_per_atom": 79, "band_gap_eV": 0.0, "band_gap_with_spin_orbit_eV": 0.0, "magnetic_order": "none"}, "notes_on_the_results": {"notes": ["The valence and conduction bands overlap, by at least 0.42 eV.", "When HSE06 is made self-consistent with spin–orbit coupling, any gap is still under 0.05 eV."]}, "run_times": {"this_property": ["HSE06 single point with band energies (10 atoms, 54 k-points, bands at 6 k-points): 21 s on 16 vCPUs (AMD EPYC).", "HSE06+SOC single point with band energies (10 atoms, 54 k-points, bands at 2 k-points): 2.9 min on 32 vCPUs (Intel Xeon).", "Together these used 97 vCPU-minutes."]}}